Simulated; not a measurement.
{"formula": "In7Bi", "space_group": "I4/mmm", "property": "plasma frequency and Fermi velocity", "method": {"name": "r²SCAN", "program": "The DFT code and BoltzTraP2 26.3.1", "known_error": "In our tests on 28 metals, its plasma frequencies missed the measured ones by 13% in the median and were mostly too high, most of all in the magnets Fe and FeSn, at 1.7 and 2.6 times the measured."}, "notes": ["BoltzTraP2 interpolated the bands from 638 irreducible k-points. The sums over the Fermi surface are at 300 K, without spin–orbit coupling. The plasma frequency is Drude's, unscreened. All electrons are taken to have one mean free path λ, which isn't calculated. Correlations that make electrons heavier are left out."], "caution": "The crystal's structure or ground state is in some doubt; see the notes after the results.", "values": {"plasma_frequency_eV": 7.7, "rms_fermi_velocity_1e5_m_per_s": 11.9, "resistivity_times_mean_free_path_1e-16_ohm_m2": 10.5, "lowest_plasma_frequency_eV": 6.93, "highest_plasma_frequency_eV": 8.06, "resistivity_times_mean_free_path_along_best_axis_1e-16_ohm_m2": 9.71, "resistivity_times_mean_free_path_along_worst_axis_1e-16_ohm_m2": 12.3}, "structure": {"cell": {"a": 4.54, "c": 21.232}, "sites": [["In", "2a", 0, 0, 0], ["In", "4e", 0, 0, 0.2495], ["In", "8g", 0, 0.5, 0.1276], ["Bi", "2b", 0, 0, 0.5]], "relaxed_in": "r²SCAN", "starting_structure": "a calculated one from the Alexandria database"}, "ground_state": {"method": "r²SCAN", "program": "dft", "energy_above_hull_meV_per_atom": 65, "magnetic_order": "none"}, "notes_on_the_results": {"notes": ["The plasma frequency is 8.06 eV in the ab plane and 6.93 along c, with a root mean square of 7.70. On their own k-mesh, these sums have 0.44 states per eV and atom at the Fermi level.", "The resistivity times λ is 9.71 × 10⁻¹⁶ Ω m² in the ab plane and 12.3 along c, with a harmonic mean of 10.5.", "The remaining notes are on the crystal's structure and ground state.", "Started from a learned potential's guess instead, DFT relaxes the crystal into another form, with space group I4/mmm and 27.30 Å³ per atom, which is 9 meV per atom lower, and which the energy above the hull doesn't count."]}, "run_times": {"this_property": ["r²SCAN single point with band energies (8 atoms, 243 k-points, bands at 48 k-points): 13 s on 4 vCPUs (AMD EPYC).", "r²SCAN single point with band energies, 6 runs (8 atoms, 243 k-points): from 7 s (bands at 108 k-points) to 15 s (bands at 638 k-points) on 16 vCPUs, summing to 74 s.", "BoltzTraP2, band interpolation and Boltzmann transport, 4 runs (8 atoms): from 16 s (8 bands, 638 irreducible k-points) to 23 s (8 bands, 108 irreducible k-points) on 4 vCPUs (AMD EPYC), summing to 77 s.", "Together these used 26 vCPU-minutes."]}}